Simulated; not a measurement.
{"formula": "Ag6W3O8(TeO3)4", "space_group": "C2/c", "property": "effective masses", "method": {"name": "r²SCAN without spin–orbit coupling or phonons, as the bare bands' conductivity masses, averaged over each edge's carriers at 300 K", "program": "The DFT code and BoltzTraP2 26.3.1"}, "notes": ["A carrier's mass is the harmonic mean over directions.", "The distance to the next band is the least at one k-point, among the states within 0.1 eV of the edge.", "Spin–orbit coupling on its heavy atoms can change the masses markedly.", "Values are capped at 50 mₑ. A heavier mass is only rough, and the interpolation's noise can make it far too light.", "Coordinates of k are in the reciprocal axes of the conventional cell.", "The remaining notes are on the crystal's structure and ground state.", "r²SCAN puts Cu's and Ag's filled d levels too high, so such a compound's gap is typically 0.8 to 1.5 eV too narrow, and can close.", "With spin–orbit coupling a gap in r²SCAN is usually too narrow, so it needn't be nearer the real one than the gap without."], "caution": "Some of these results are doubtful; see the notes after them.", "structure": {"cell": {"a": 29.822, "b": 6.733, "c": 9.532, "beta": 91.77}, "sites": [["Ag", "8f", 0.0289, 0.1014, 0.4054], ["Ag", "8f", 0.1062, 0.15, 0.7025], ["Ag", "8f", 0.1846, 0.1819, 0.9814], ["W", "4e", 0, 0.5645, 0.25], ["W", "8f", 0.1648, 0.3074, 0.344], ["Te", "8f", 0.08, 0.3584, 0.037], ["Te", "8f", 0.2293, 0.3687, 0.6455], ["O", "8f", 0.0296, 0.3053, 0.1482], ["O", "8f", 0.0329, 0.2726, 0.6518], ["O", "8f", 0.0463, 0.4968, 0.8893], ["O", "8f", 0.0828, 0.1156, 0.9465], ["O", "8f", 0.1248, 0.1861, 0.2304], ["O", "8f", 0.1473, 0.4392, 0.8369], ["O", "8f", 0.1499, 0.2374, 0.5163], ["O", "8f", 0.2075, 0.367, 0.1743], ["O", "8f", 0.2091, 0.0567, 0.336], ["O", "8f", 0.2278, 0.4119, 0.4474]], "relaxed_in": "r²SCAN", "starting_structure": "a measured one from the Crystallography Open Database"}, "values": {"electron_mass_mₑ": 5.9, "electron_masses_by_direction_mₑ": {"at 26° from the normal to the ab plane": 3.6, "at 9° from [10−1]": 6.6, "along b": 13}, "electron_density_of_states_mass_mₑ": 8.4, "effective_density_of_conduction_states_at_300_K_per_cm3": 6.1e+20, "conduction_bottom_at": "near k = (0.99, 0, −0.39)", "distance_to_the_next_conduction_band_eV": 0.0, "hole_mass_mₑ": 16, "hole_masses_by_direction_mₑ": {"along b": 8.0, "along c": 16, "normal to the bc plane": "over 50"}, "hole_density_of_states_mass_mₑ": 14, "effective_density_of_valence_states_at_300_K_per_cm3": 1.4e+21, "valence_top_at": "near k = (0.99, 0, −0.39)", "distance_to_the_next_valence_band_eV": 0.0}, "ground_state": {"method": "r²SCAN", "program": "dft", "energy_above_hull_meV_per_atom": 10, "magnetic_order": "none"}, "notes_on_the_results": {"notes": ["Holes, whose edge lies at a point near k = (0.99, 0, −0.39): 8.00 mₑ along b, 15.8 along c and 220 normal to the bc plane, with a harmonic mean of 15.6. Their density-of-states mass, with all bands and valleys, is 14.3 mₑ. At the edge's own wavevector, the next band lies 0.04 eV lower. Among the states within 0.1 eV of the edge, that vertical distance falls to zero.", "HSE06 puts the conduction bottom at zone-boundary point k = (0.5, 0.5, −0.5), so the electrons' masses may differ from these.", "HSE06 puts the valence top near k = (0, 0.15, 0), so the holes' masses may differ from these.", "The remaining notes are on the crystal's structure and ground state.", "The ground state's band edges weren't searched for again with spin–orbit coupling, so its gap with that may be too wide."], "on_the_method": {"known_error": "We have no test on bands as narrow as its electrons' and holes', whose masses depend strongly on the functional, and whose real carriers often hop as small polarons."}}, "run_times": {"this_property": ["r²SCAN single point with band energies, 9 runs (66 atoms, 15 k-points): from 16 s (bands at 2 k-points) to 3.3 min (bands at 160 k-points) on 16 vCPUs (AMD EPYC), summing to 20 min.", "BoltzTraP2, band interpolation and Boltzmann transport (66 atoms, 17 bands, 483 irreducible k-points): 9 s on 4 vCPUs (Intel Xeon).", "Together these used 5.4 vCPU-hours."]}}